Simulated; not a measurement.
{"formula": "Cs2Np2ZrSe6", "space_group": "C2/m", "property": "electric field gradients and quadrupole couplings", "method": {"name": "r²SCAN+rVV10", "program": "dft", "known_error": "In our tests on 74 crystals, none a known magnet or with a U, 83 quadrupole couplings lay typically 10% from the measured ones, but small ones can be far off, and in four salts with nearly degenerate d orbitals Fe's Mössbauer splittings were mostly 1.6 to 3 times too large."}, "notes": ["The gradients are for atoms at rest. Vzz is the tensor's principal value of largest size. A coupling is the size of eQVzz/h, for the isotope's tabulated quadrupole moment Q (Stone, IAEA, INDC(NDS)-0833, 2021). A site's number counts its element's sites in the structure's order.", "Spin–orbit coupling is left out, which can move the gradients at and beside Np. In our tests it moved some heavy elements' by next to nothing, and Bi's in Bi₂Se₃ by over half.", "The gradients are those of the magnetic state, whose order, uneven filling of the orbitals or slight distortion can give a site a gradient or an asymmetry that the structure's symmetry forbids. Where it makes a site's atoms differ, the largest is given. An NQR line leaves out the hyperfine field of that order, which would split it.", "The remaining notes are on the crystal's structure and ground state.", "A partly filled 5f shell has several states in r²SCAN, and a calculation can end in one that is up to 0.1 eV per atom above the lowest, with another gap and another ranking of the magnetic orders.", "The ground state's moments on neptunium are the spins alone, without the orbital moments that spin–orbit coupling brings. The real moments on neptunium, and their order, may be quite different, or they may vanish.", "r²SCAN puts the filled 5f levels of neptunium too high and the empty ones too low, so the real gap may be much wider than r²SCAN's.", "The ground state's two gaps alone don't show whether spin–orbit coupling has inverted the bands.", "With spin–orbit coupling a gap in r²SCAN+rVV10 is usually too narrow, unless the bands are inverted, so it needn't be nearer the real one than the gap without.", "r²SCAN+rVV10 can choose the wrong magnetic order, or give one to a crystal that really has none."], "caution": "Some of these results are doubtful; see the notes after them.", "structure": {"cell": {"a": 7.214, "b": 12.397, "c": 8.8, "beta": 106.37}, "sites": [["Cs", "4g", 0, 0.1711, 0], ["Np", "4h", 0, 0.3333, 0.5], ["Zr", "2c", 0, 0, 0.5], ["Se", "4i", 0.2482, 0, 0.3168], ["Se", "8j", 0.2207, 0.1556, 0.6845]], "relaxed_in": "r²SCAN+rVV10", "starting_structure": "a calculated one from the Alexandria database"}, "values": {"sites": {"Cs": {"Vzz_1e21_V_per_m2": -11.3, "asymmetry": 0.13, "Vzz_axis": "at 42° to its shortest bond (to Se)", "isotope": "133Cs", "quadrupole_coupling_size_MHz": 0.935, "highest_NQR_line_MHz": 0.2}, "Np": {"Vzz_1e21_V_per_m2": null}, "Zr": {"Vzz_1e21_V_per_m2": 0.57, "asymmetry": 0.87, "isotope": "91Zr", "quadrupole_coupling_size_MHz": 2.41, "highest_NQR_line_MHz": 0.651}, "Se1": {"Vzz_1e21_V_per_m2": 3.27, "asymmetry": 0.49}, "Se2": {"Vzz_1e21_V_per_m2": 3.34, "asymmetry": 0.51}}}, "ground_state": {"method": "r²SCAN+rVV10", "program": "dft", "energy_above_hull_meV_per_atom": 0, "magnetic_order": "ferromagnetic", "kind_of_order_is_decided_in_this_method": false}, "notes_on_the_results": {"notes": ["In 10²¹ V/m², Vzz comes out as +13.1 (asymmetry 0.06) at Np. That isn't given as a value, since the f shell may be partly filled, and this calculation can't be relied on for which of its orbitals are filled.", "Where the asymmetry is near 1, Vzz's sign and axis say little.", "The remaining notes are on the crystal's structure and ground state.", "The magnetic order is undecided, since the lowest states are too close to rank with confidence."]}, "run_times": {"this_property": ["r²SCAN+rVV10 single point with electric field gradients (11 atoms, 100 k-points, spin-polarised): 1.7 min on 16 vCPUs (Intel Xeon)."]}}